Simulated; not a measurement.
{"formula": "CaSeO4", "space_group": "I4_1/a", "property": "point defect", "of": {"defect": "Na on Ca's site"}, "method": {"name": "r²SCAN supercell at one k-point, searched from several starting structures in PBEsol, corrected for its size, and set against HSE06's band edges", "program": "VASP 6.6.1, with our DFT code for the band edges and the permittivity, and pydefect 0.10.1 for the correction", "known_error": "Twenty-four acceptors' levels were 0.26 eV from measured ones on average, and mostly too deep, and localised holes were up to 0.8 eV too deep; formation energies were 0.5 eV off for Schottky and Frenkel pairs, nearly all in halides, and a like calculation of neutral oxygen vacancies was 0.8 eV off."}, "notes": ["Charges from +3 to −1 were calculated, in a supercell of 60 atoms whose images lie 9.9 Å apart. There, at one mean-value k-point, away from Γ, VASP relaxed 17 defect structures with PBEsol, and then, with r²SCAN, the best at each charge that the defect held. A relaxation stops, often at its first step in the second functional, once it is predicted to gain under 4 meV more in the first or 8 meV in the second, and that gain is counted. One that runs out of steps may have up to 50 meV left. The size correction (after Kumagai and Oba) uses a static permittivity of 8.7 to 10.1 by axis.", "This Na has no valence electron left to give once the defect's charge is −1, so at +1 the further holes are on the host's atoms. Only the nearest neighbours are listed, so longer bonds may be left out. HSE06 often makes so wide a gap too narrow, by a few tenths of an eV or, in the widest, by over 2 eV, so levels may lie further from one edge or both than is given, and one just inside the true gap may be missed. The edges' error also passes into the formation energies of charged states, and of those with a shallow or localised carrier.", "The remaining notes are on the crystal's structure and ground state.", "The gap in r²SCAN is typically 20 to 30% too narrow, by our tests."], "caution": "Some of these results are doubtful; see the notes after them.", "structure": {"origin_choice": 2, "cell": {"a": 5.055, "c": 11.631}, "sites": [["Ca", "4a", 0, 0.25, 0.125], ["Se", "4b", 0, 0.25, 0.625], ["O", "16f", 0.1319, 0.009, 0.7014]], "relaxed_in": "r²SCAN", "starting_structure": "a calculated one from the Materials Project"}, "values": {"host_band_gap_eV": 5.78, "stable_charges": [1, 0, -1], "transition_levels": [{"charges": "+1/0", "above_valence_band_eV": null, "below_conduction_band_eV": null}, {"charges": "0/-1", "above_valence_band_eV": 1.41, "below_conduction_band_eV": 4.37, "kind": "hole localised at the defect"}], "formation_energy_with_fermi_level_at_valence_band_top_eV": {"+1": 1.24, "0": 1.85, "-1": 3.26}, "formation_energy_with_fermi_level_in_mid_gap_eV": 0.38, "growth_for_these_energies": {"chemical_potentials_from_elements_at_0_K_eV": {"Na": -3.27, "Ca": -7.0}, "in_equilibrium_with": ["solid CaSeO₃ from the Materials Project", "solid Ca₂(Se₂O₅)(SeO₃) from the Materials Project", "solid Na₂SeO₄ from the Materials Project"]}, "unpaired_electrons": {"+1": 0, "0": 1, "-1": 0}, "capture_of_a_carrier": {"charge_before": 0, "captures": "electron", "zero_phonon_line_eV": 4.37, "relaxation_energy_eV": 1.37, "mean_phonon_energy_meV": 62, "huang_rhys_factor": 22.0, "classical_barrier_to_nonradiative_capture_eV": 1.64, "emission_peak_if_radiative_eV": 3.0, "emission_width_at_300_K_eV": 0.75}}, "ground_state": {"method": "r²SCAN", "program": "our DFT code", "energy_above_hull_meV_per_atom": 0, "magnetic_order": "none"}, "notes_on_the_results": {"notes": ["Aligned by the mean electrostatic potential, HSE06's valence-band top lies 0.84 eV below r²SCAN's, and its conduction-band bottom 0.50 eV above r²SCAN's, whose gap is 4.44 eV with the supercell's settings. Unless it is said below, a deep level stays put while those edges move, so its depth changes by that edge's shift.", "The level (+1/0) isn't settled, since if the localised hole comes out too deep, it comes out too near the valence band. The crossing (+1/−1) doesn't depend on that, and lies 1.01 eV above the valence-band top. At the level (0/−1) the hole is localised on a single O (one with 1 Ca, 1 Na and 1 Se neighbours). Its energy is taken from the orbital that it empties, in the distorted cell with that orbital filled, since r²SCAN would spread it out, and moves with the valence-band top from r²SCAN to HSE06.", "At a charge of −1, it has 8 O at 2.47 to 2.55 Å, where Ca had 8 O at 2.44 to 2.50 Å. At a charge of +1, it has 8 O at 2.33 to 2.66 Å, where Ca had 8 O at 2.44 to 2.50 Å, and one O atom has moved 1.1 Å off its site, and two O have formed a bond of 1.45 Å. At a charge of 0 the defect has the localised hole. 73% of its orbital is on one O, with 10% on another O nearby. The first O's bond to Se, of 1.64 Å, lengthens by 0.10 Å, its bond to Ca, of 2.42 Å, lengthens by 0.20 Å, and its bond to Na, of 2.48 Å, lengthens by 0.15 Å.", "By these energies the crystal can't form from O₂ at 1000 K and 1 bar (−1.10 eV for O), so the growth that needs the least of that gas is taken, whether or not it is the best.", "At a charge of 0 the defect can capture an electron from the conduction-band bottom, which frees 4.37 eV. The atoms then move, by 2.8 amu^½ Å in mass-weighted distance, and give 1.37 eV to phonons, so the emission peaks at 3.00 eV. Of that relaxation, 0.41 eV is the correction for the cell's size, mostly for the ions' polarisation beyond it. The motion and its forces are only those within the cell. By the forces that set off that motion, the phonons' mean energy is 62 meV, and so the Huang–Rhys factor is 22. That makes the band 0.69 eV wide at half its height in the cold, and 0.75 eV at 300 K. The two states' parabolas cross 1.6 eV up, which is the classical barrier to capture without light. Any error in HSE06's gap passes into these energies. Stiff modes rule the phonons' mean energy, so the Huang–Rhys factor is a lower bound. The electron is taken from its band's edge, though by this method it first traps itself in this crystal, by 1.21 eV, which would lower the zero-phonon line by as much. In our tests in GaN, this method's emission peaks were 0.15 to 0.9 eV too low.", "By this method a hole also traps itself in the perfect crystal, by 0.82 eV, so no more than the rest of its depth binds it to the defect.", "These numbers aren't settled, and are only for information. Counted from the valence-band top, the runs put the level (+1/0) at 0.61 eV.", "With the Fermi level less than 2.51 eV below the conduction-band bottom its energy is below zero, so it would form until it had pushed the Fermi level back.", "Another form of this crystal is 1 meV per atom lower, so this one may be unstable to a distortion that this supercell can't hold."]}, "run_times": {"this_property": ["Our DFT code, r²SCAN single point (12 atoms, 75 k-points): 6 s on 4 vCPUs (AMD EPYC).", "Our DFT code, HSE06 single point with band energies (12 atoms, 32 k-points, bands at 1 k-point): 21 s on 16 vCPUs (AMD EPYC).", "Our DFT code, r²SCAN single point with band energies (12 atoms, 128 k-points, bands at 4 k-points): 9 s on 4 vCPUs (AMD EPYC).", "Our DFT code, r²SCAN DFPT Γ-point phonons, permittivity and Born charges with their ground state (12 atoms, 75 k-points, further k-points of its own for the field's response): 24 s on 16 vCPUs (Intel Xeon).", "pydefect, finite-size charge corrections, 24 runs: 1 to 3 s each on 4 vCPUs, summing to 50 s.", "Its runs, timed or not, include those on the perfect crystal, and any on an element, but not those behind its hull of competing phases."]}}